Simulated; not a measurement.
{"formula": "Nb2CoAl3", "space_group": "P6_3/mmc", "property": "magnetic moments under pressure", "method": {"name": "r²SCAN, from cells of slightly less and more volume with the shape and atoms relaxed, at 0 K", "program": "dft", "known_error": "In our tests of r²SCAN on three strongly magnetic metals, the net moment's fall with pressure was within 12% of the measured one in two of them, but three times too small in YFe₂, and in 29 crystals whose d ln m/d ln V was 1 or more, another meta-GGA found no magnetic order in half, and typically differed by a factor of two in the rest."}, "notes": ["The remaining notes are on the crystal's structure and ground state.", "r²SCAN can give a metal moments that are too large, or that the real one lacks, and can choose the wrong order."], "caution": "The crystal's structure or ground state is in some doubt; see the notes after the results.", "structure": {"cell": {"a": 5.117, "c": 7.821}, "sites": [["Nb", "4f", "1/3", "2/3", 0.0695], ["Co", "2a", 0, 0, 0], ["Al", "6h", 0.833, 0.666, 0.25]], "relaxed_in": "r²SCAN", "starting_structure": "a calculated one from the Open Quantum Materials Database"}, "values": {"log_moment_slope_with_log_volume": 3.41, "hydrostatic_bulk_modulus_GPa": 163}, "ground_state": {"method": "r²SCAN", "program": "dft", "energy_above_hull_meV_per_atom": 0, "magnetic_order": "antiferromagnetic", "kind_of_order_is_decided_in_this_method": false}, "notes_on_the_results": {"notes": ["With 2% less and more volume (steps of 0.02 in ln V), and the shape and atoms relaxed, in the same magnetic order, the pressure changes by +3.40 and −3.13 GPa, which is a bulk modulus of 163 GPa. Each 1% of volume changes a by 0.33% and c by 0.34%.", "The integral of the spin density's size, which is 0.26 μB per atom, changes by −6.97% when squeezed and by +6.67% when stretched, so d ln m/d ln V is 3.41.", "The remaining notes are on the crystal's structure and ground state.", "The magnetic order is undecided, since the lowest states are too close to rank with confidence."]}, "run_times": {"this_property": ["r²SCAN relaxation in a fixed cell, 5 runs (12 atoms, 700 k-points, spin-polarised): from 20 s (1 step) to 29 s (3 steps) on 16 vCPUs (AMD EPYC), summing to 2.1 min."]}}